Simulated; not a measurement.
{"formula": "Ba2BiAlS5", "space_group": "Cmc2_1", "property": "Bader charges", "method": {"name": "r²SCAN+rVV10, with Bader's analysis of the density", "program": "our DFT code", "known_error": "In our tests on over 100 crystals, our DFT code's and VASP's mean charges of an element differed by 0.01 e in the median, and by about 0.3 e at most, in perchlorates, where our DFT code's match a calculation with all the electrons."}, "notes": ["Sites are numbered by element in the order of the structure's list, and are given only where an element's atoms differ by 0.05 e or more.", "A Bader charge is not an oxidation state: in a salt it's usually smaller, and in an alloy it also counts how the atoms share the space.", "Our own script averages the atoms' charges, and gives any maximum of the density on a bond between two like atoms of a non-metal or metalloid to those atoms.", "The values leave out spin–orbit coupling.", "The remaining notes are on the crystal's structure and ground state.", "Without spin–orbit coupling, the gap in r²SCAN+rVV10 of a compound of Pb, Bi or Po can be far wider than the real one, as it is in PbTe and Bi₂Te₃.", "With spin–orbit coupling a gap in r²SCAN+rVV10 is usually too narrow, so it needn't be nearer the real one than the gap without."], "caution": "The crystal's structure or ground state is in some doubt; see the notes after the results.", "values": {"mean_charges_e": {"Ba": 1.49, "Bi": 1.35, "Al": 2.31, "S": -1.33}, "charges_of_unlike_sites_e": {"S1": -1.51, "S2": -1.13, "S3": -1.35, "S4": -1.18, "S5": -1.49}, "mean_basin_volumes_Å3": {"Ba": 25.9, "Bi": 22.4, "Al": 5.6, "S": 31.8}}, "structure": {"cell": {"a": 4.065, "b": 17.929, "c": 13.096}, "sites": [["Ba", "4a", 0, 0.1133, 0], ["Ba", "4a", 0, 0.1317, 0.3543], ["Bi", "4a", 0, 0.2027, 0.651], ["Al", "4a", 0, 0.4491, 0.2654], ["S", "4a", 0, 0.0264, 0.6791], ["S", "4a", 0, 0.2903, 0.0091], ["S", "4a", 0, 0.3255, 0.3072], ["S", "4a", 0, 0.346, 0.6748], ["S", "4a", 0, 0.4928, 0.9143]], "relaxed_in": "r²SCAN+rVV10", "starting_structure": "a calculated one from the Alexandria database"}, "ground_state": {"method": "r²SCAN+rVV10", "program": "our DFT code", "energy_above_hull_meV_per_atom": 33, "magnetic_order": "none"}, "notes_on_the_results": {"notes": ["The remaining notes are on the crystal's structure and ground state.", "The crystal lies 33 meV per atom above another structure of this formula, one built by analogy with a form of Ba₂BiGaS₅, in space group Pnma."]}, "run_times": {"this_property": ["Our DFT code, r²SCAN+rVV10 single point with Bader charges (18 atoms, 120 k-points): 22 s on 16 vCPUs (AMD EPYC)."]}}